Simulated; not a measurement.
{"material": "amorphous Zr₈₁Al₁₉ oxide", "family": "amorphous high-κ oxides", "design": {"base": "Zr", "second": "Al", "second_percent": 19, "third": null, "third_percent": 0, "fourth": null, "fourth_percent": 0, "nitrogen": 0}, "nominal_atomic_percent": {"Al": 6.54, "O": 65.58, "Zr": 27.88}, "method": "The learned potential PET-MAD-S 1.6 cooled 6 melts of about 99 atoms (starting temperature 3800 to 4100 K) at 84 to 270 K/ps, with its pressure corrected to DFT's, to 45% of their starting temperature, and then to 300 K in a few ps. r²SCAN+rVV10 then relaxed each glass's atoms and volume at 0 K. Springs kept the hot anions from pairing. So fast a quench leaves more disorder than a real glass has, and the composition may really crystallise or unmix. VASP then calculated the cells in r²SCAN+rVV10 at one k-point, without spin. A cell counts as relaxed if no force is over 0.15 eV/Å. A learned potential proposes how the ions follow a strain or a field, and directions in which it slides are pinned. That can leave one cell's modulus a fifth too high. The moduli are Voigt's averages, an upper bound. Neighbours are counted within 1.32 times the cation's usual distance to its three nearest anions, and their means are over the cations. The mean bond length averages each kind of bond's median. The formation energy is from the elements' crystals and molecules, whose runs had their own cutoff and k-meshes, with no correction. The electrons' responses are plain r²SCAN's. The spectrum is of independent electrons on a finer mesh, with the empty bands raised by HSE06's shift. Tauc's line is fitted where α is 30,000 to 200,000 per cm, and no gap is given where it ends well below the cells' lowest transitions. The index is at 633 nm, from ε∞ in a finite field, with that spectrum's dispersion.", "check_against_measurements": {"summary": "Against measurements on dense films and bulk glasses of oxides and oxynitrides, this method's mean error, and its root-mean-square error in a change, were: density 1% low and 5% (45 cases); Young's modulus 18% low and 21% (29 cases); index 1% high and 3% (34 cases); dielectric constant κ 3% low and 37% (76 cases); Tauc gap 13% low and 23% (31 cases, and 1 with no value). Over amorphous materials of all sorts, they were 1% high and 2% for 50 bond lengths, and 1% high and 13% for 53 coordination numbers. No formation energy or thermal conductivity was compared.", "properties": {"density": {"bar": "met", "least_change_taken_as_resolved": "12%"}, "Young's modulus": {"bar": "missed, with an error in a change of 21% (23% among films), against a bar of 11% and 64% for predicting no change", "least_change_taken_as_resolved": "26%"}, "refractive index": {"bar": "missed, with an error in a change of 4.1% among films, against a bar of 3.5% and 19% for predicting no change", "least_change_taken_as_resolved": "7%"}, "dielectric constant κ": {"bar": "missed, with an error in a change of 37% (45% among films), against a bar of 15% and 90% for predicting no change", "least_change_taken_as_resolved": "57%"}, "Tauc gap": {"bar": "missed, with an error in a change of 23%, against a bar of 9% and 39% for predicting no change", "least_change_taken_as_resolved": "26%"}, "mean bond length": {"bar": "missed, with an error in a change of 2.7% among films, against a bar of 2% and 22% for predicting no change", "least_change_taken_as_resolved": "4%"}, "mean coordination number": {"bar": "missed, with an error in a change of 13% (15% among films), against a bar of 10% and 69% for predicting no change", "least_change_taken_as_resolved": "17%"}}}, "known_limit": "In the comparison with measurements, five of nine films with much La or Zr had a calculated κ of 1.6 to 1.8 times the measured one, though two of LaLuO₃ had a third too little. So a rise in κ that comes from adding either may not be real.", "density_g_per_cm3": {"mean": 5.134, "standard_error": 0.051, "cells": 6}, "youngs_modulus_gpa": {"mean": 145.828, "standard_error": 8.826, "cells": 6}, "refractive_index": {"mean": 2.105, "standard_error": 0.013, "cells": 4}, "static_dielectric_constant": {"mean": 21.203, "standard_error": 1.039, "cells": 4}, "tauc_gap_ev": {"mean": 5.25, "standard_error": 0.025, "cells": 4}, "mean_coordination": {"mean": 6.147, "standard_error": 0.038, "cells": 6}, "mean_bond_length_angstrom": {"mean": 2.086, "standard_error": 0.003, "cells": 6}, "formation_energy_ev_per_atom": {"mean": -3.581, "standard_error": 0.012, "cells": 6}, "reuss_lower_bound_on_youngs_modulus_gpa": 132.862, "neighbours": {"Al": {"O": {"number": 4.553, "median_distance_angstrom": 1.802}}, "O": {"Al": {"number": 0.445, "median_distance_angstrom": 1.802}, "Zr": {"number": 2.779, "median_distance_angstrom": 2.132}}, "Zr": {"O": {"number": 6.512, "median_distance_angstrom": 2.132}}}, "spectrum": {"note": "Near and below the gap it includes the defect states that so fast a quench leaves.", "photon_energy_ev": [4.2, 4.7, 5.2, 5.7, 6.2, 6.7, 7.2, 7.7, 8.2], "epsilon_2": [0.0, 0.0, 0.026, 0.415, 1.655, 3.292, 4.732, 5.281, 5.431]}, "notes_on_the_results": {"remarks": ["1 of the 6 melts showed Bragg peaks at first, and ended amorphous only when cooled again, faster.", "HSE06's highest filled and lowest empty levels at Γ, which may be a defect's, lie 5.33, 5.05, 4.87, 5.12 eV apart in the cells. It puts the six levels on each side of the gap 1.15 eV further apart, on average, than r²SCAN does.", "Tauc's line is fitted to the cells' mean r²SCAN spectrum of independent electrons, raised by that much, where α is 30,000 to 200,000 cm⁻¹. α first reaches 10,000 cm⁻¹ at 5.40 eV and 100,000 cm⁻¹ at 5.95 eV.", "The cells' own indices are 2.117, 2.130, 2.070, 2.103, and those cells' mean density is 5.095 g/cm³."]}, "run_times": ["melt and quench on the learned potential PET-MAD-S 1.6 (with VASP's single points, to correct its pressure), 6 runs (96 to 104 atoms): 5,960 to 15,586 s each on 4 vCPUs (AMD EPYC).", "r²SCAN+rVV10 relaxation in VASP, 6 runs (96 to 104 atoms): 327 to 716 s each on 16 vCPUs (AMD EPYC).", "r²SCAN response to a field in VASP, 4 runs (96 to 104 atoms): 927 to 2,766 s each on 16 vCPUs (AMD EPYC, Intel Xeon).", "r²SCAN+rVV10 force constants in VASP, 4 runs (96 to 104 atoms): 488 to 833 s each on 16 vCPUs (AMD EPYC, Intel Xeon).", "r²SCAN+rVV10 elastic constants in VASP, 6 runs (96 to 104 atoms): 596 to 1,168 s each on 16 vCPUs (AMD EPYC, Intel Xeon).", "HSE06 levels in VASP, 4 runs (96 to 104 atoms): 236 to 284 s each on 16 vCPUs (AMD EPYC).", "r²SCAN optical spectrum in VASP, 4 runs (96 to 104 atoms): 578 to 1,097 s each on 16 vCPUs (AMD EPYC, Intel Xeon)."]}